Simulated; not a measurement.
{"series": "Core levels of the products of the adsorption of the methylchlorosilanes on bare TiN(100)", "what_changes": "the number of Cl", "about": "These values are gathered from the members' own records, and the series may have further members that aren't given here. A pair of members is compared in the methods that have both. The methods disagree on it if two put it in opposite orders, each by more than any stated margin, and it's otherwise too close to tell if one is within that margin. Signs are counted likewise. A percentage is null where the mean size is within the margin. Agreement between methods doesn't show that they're right.", "quantities": [{"quantity": "Si 2p3/2 binding energy from the Fermi level, in eV", "methods_and_checks": ["Plane-wave PAW DFT in VASP 6.6.1, as the difference of total energies with and without a core hole, corrected on a surface for the hole's periodic images. Each functional takes the same structure, which r²SCAN+rVV10 in our DFT code relaxed, mostly from a learned potential's proposal. Each element's binding energies are tied to one measured line, so the functionals' agreement on their size shows little, and it's their changes between members that test them. The runs have a frozen core, and on our test molecules r²SCAN's 2p shifts of Al, Si, P and S were on average 6 to 7% larger than all-electron PySCF's, by up to 0.6 eV, and some metals' were off by as large a share or more. A small shift whose initial- and final-state parts nearly cancel can be off by a larger one. A member with unlike atoms of an element gives the sort that its note names. Unless the quantity names an element, that atom can be of another element from one member to the next, as the one that binds comes first. Outside metals each face has its own zero, its vacuum level, so a change of binding energy between faces includes that of their potentials, and spectra wouldn't show it as it stands. Members can differ in their site and coverage, and their own records have the known errors."], "members": [{"member": "SiMe3Cl", "note": "2p3/2 of Si in C3H9Si, bonded to 3 C, and to N of the surface; its sort is unchecked against measurements", "r²SCAN": 101.62, "RPBE": 101.51, "PBEsol": 101.45}, {"member": "SiMe2Cl2", "note": "2p3/2 of Si in C2H6ClSi, bonded to 2 C and Cl, and to Ti of the surface; its sort is unchecked against measurements", "r²SCAN": 100.17, "RPBE": 100.13, "PBEsol": 100.15}, {"member": "SiMeCl3", "note": "2p3/2 of Si in CH3Cl2Si, bonded to C and 2 Cl, and to Ti of the surface; its sort is unchecked against measurements", "r²SCAN": 101.22, "RPBE": 101.13, "PBEsol": 101.17}, {"member": "SiCl4", "note": "2p3/2 of Si in Cl3Si, bonded to 3 Cl, and to Ti of the surface; its sort is unchecked against measurements", "r²SCAN": 101.94, "RPBE": 101.81, "PBEsol": 101.84}], "agreement": {"margin": 0.1, "all methods": {"on_each_member's_sign": {"agree": 4, "disagree": 0}, "on_each_pair's_order": {"agree": 6, "disagree": 0}}, "RPBE against r²SCAN": {"on_each_member's_sign": {"agree": 4, "disagree": 0}, "on_each_pair's_order": {"agree": 6, "disagree": 0}, "mean_difference": -0.0925, "mean_absolute_difference_as_percent_of_the_mean_size": 0.1, "mean_absolute_difference_in_changes_between_members_as_percent_of_their_mean_size": 5.1}, "PBEsol against r²SCAN": {"on_each_member's_sign": {"agree": 4, "disagree": 0}, "on_each_pair's_order": {"agree": 6, "disagree": 0}, "mean_difference": -0.085, "mean_absolute_difference_as_percent_of_the_mean_size": 0.1, "mean_absolute_difference_in_changes_between_members_as_percent_of_their_mean_size": 8.8}}}, {"quantity": "shift of the named atom's line from the free molecule's, in eV", "methods_and_checks": ["Plane-wave PAW DFT in VASP 6.6.1, as the difference of total energies with and without a core hole, corrected on a surface for the hole's periodic images. Each functional takes the same structure, which r²SCAN+rVV10 in our DFT code relaxed, mostly from a learned potential's proposal. Each element's binding energies are tied to one measured line, so the functionals' agreement on their size shows little, and it's their changes between members that test them. The runs have a frozen core, and on our test molecules r²SCAN's 2p shifts of Al, Si, P and S were on average 6 to 7% larger than all-electron PySCF's, by up to 0.6 eV, and some metals' were off by as large a share or more. A small shift whose initial- and final-state parts nearly cancel can be off by a larger one. A member with unlike atoms of an element gives the sort that its note names. Unless the quantity names an element, that atom can be of another element from one member to the next, as the one that binds comes first. Outside metals each face has its own zero, its vacuum level, so a change of binding energy between faces includes that of their potentials, and spectra wouldn't show it as it stands. Members can differ in their site and coverage, and their own records have the known errors."], "members": [{"member": "SiMe3Cl", "note": "2p3/2 of Si in C3H9Si, bonded to 3 C, and to N of the surface; counted from free SiMe3Cl's Si bonded to 3 C and Cl; its sort is unchecked against measurements", "r²SCAN": -2.58, "RPBE": -2.67, "PBEsol": -2.54}, {"member": "SiMe2Cl2", "note": "2p3/2 of Si in C2H6ClSi, bonded to 2 C and Cl, and to Ti of the surface; counted from free SiMe2Cl2's Si bonded to 2 C and 2 Cl; its sort is unchecked against measurements", "r²SCAN": -5.19, "RPBE": -5.14, "PBEsol": -4.92}, {"member": "SiMeCl3", "note": "2p3/2 of Si in CH3Cl2Si, bonded to C and 2 Cl, and to Ti of the surface; counted from free SiMeCl3's Si bonded to C and 3 Cl; its sort is unchecked against measurements", "r²SCAN": -5.23, "RPBE": -5.17, "PBEsol": -4.93}, {"member": "SiCl4", "note": "2p3/2 of Si in Cl3Si, bonded to 3 Cl, and to Ti of the surface; counted from free SiCl4's Si bonded to 4 Cl; its sort is unchecked against measurements", "r²SCAN": -5.55, "RPBE": -5.48, "PBEsol": -5.24}], "agreement": {"margin": 0.1, "all methods": {"on_each_member's_sign": {"agree": 4, "disagree": 0}, "on_each_pair's_order": {"agree": 5, "disagree": 0, "too_close_to_tell": 1}}, "RPBE against r²SCAN": {"on_each_member's_sign": {"agree": 4, "disagree": 0}, "on_each_pair's_order": {"agree": 5, "disagree": 0, "too_close_to_tell": 1}, "mean_difference": 0.0225, "mean_absolute_difference_as_percent_of_the_mean_size": 1.5, "mean_absolute_difference_in_changes_between_members_as_percent_of_their_mean_size": 5.5}, "PBEsol against r²SCAN": {"on_each_member's_sign": {"agree": 4, "disagree": 0}, "on_each_pair's_order": {"agree": 5, "disagree": 0, "too_close_to_tell": 1}, "mean_difference": 0.23, "mean_absolute_difference_as_percent_of_the_mean_size": 5.0, "mean_absolute_difference_in_changes_between_members_as_percent_of_their_mean_size": 9.4}}}, {"quantity": "Cl 2p3/2 binding energy from the Fermi level, in eV", "methods_and_checks": ["Plane-wave PAW DFT in VASP 6.6.1, as the difference of total energies with and without a core hole, corrected on a surface for the hole's periodic images. Each functional takes the same structure, which r²SCAN+rVV10 in our DFT code relaxed, mostly from a learned potential's proposal. Each element's binding energies are tied to one measured line, so the functionals' agreement on their size shows little, and it's their changes between members that test them. The runs have a frozen core, and on our test molecules r²SCAN's 2p shifts of Al, Si, P and S were on average 6 to 7% larger than all-electron PySCF's, by up to 0.6 eV, and some metals' were off by as large a share or more. A small shift whose initial- and final-state parts nearly cancel can be off by a larger one. A member with unlike atoms of an element gives the sort that its note names. Unless the quantity names an element, that atom can be of another element from one member to the next, as the one that binds comes first. Outside metals each face has its own zero, its vacuum level, so a change of binding energy between faces includes that of their potentials, and spectra wouldn't show it as it stands. Members can differ in their site and coverage, and their own records have the known errors."], "members": [{"member": "SiMe3Cl", "note": "2p3/2 of Cl, bonded to Ti of the surface; its sort is unchecked against measurements", "r²SCAN": 198.23, "RPBE": 198.19, "PBEsol": 198.17}, {"member": "SiMe2Cl2", "note": "2p3/2 of Cl, bonded to Ti of the surface; its sort is unchecked against measurements", "r²SCAN": 198.07, "RPBE": 198.04, "PBEsol": 198.03}, {"member": "SiMeCl3", "note": "2p3/2 of Cl, bonded to Ti of the surface; its sort is unchecked against measurements", "r²SCAN": 198.08, "RPBE": 198.04, "PBEsol": 198.03}, {"member": "SiCl4", "note": "2p3/2 of Cl, bonded to Ti of the surface; its sort is unchecked against measurements", "r²SCAN": 197.97, "RPBE": 197.94, "PBEsol": 197.93}], "agreement": {"margin": 0.1, "all methods": {"on_each_member's_sign": {"agree": 4, "disagree": 0}, "on_each_pair's_order": {"agree": 3, "disagree": 0, "too_close_to_tell": 3}}, "RPBE against r²SCAN": {"on_each_member's_sign": {"agree": 4, "disagree": 0}, "on_each_pair's_order": {"agree": 3, "disagree": 0, "too_close_to_tell": 3}, "mean_difference": -0.035, "mean_absolute_difference_as_percent_of_the_mean_size": 0.0, "mean_absolute_difference_in_changes_between_members_as_percent_of_their_mean_size": 5.1}, "PBEsol against r²SCAN": {"on_each_member's_sign": {"agree": 4, "disagree": 0}, "on_each_pair's_order": {"agree": 3, "disagree": 0, "too_close_to_tell": 3}, "mean_difference": -0.0475, "mean_absolute_difference_as_percent_of_the_mean_size": 0.0, "mean_absolute_difference_in_changes_between_members_as_percent_of_their_mean_size": 8.9}}}, {"quantity": "C 1s binding energy from the Fermi level, in eV", "methods_and_checks": ["Plane-wave PAW DFT in VASP 6.6.1, as the difference of total energies with and without a core hole, corrected on a surface for the hole's periodic images. Each functional takes the same structure, which r²SCAN+rVV10 in our DFT code relaxed, mostly from a learned potential's proposal. Each element's binding energies are tied to one measured line, so the functionals' agreement on their size shows little, and it's their changes between members that test them. The runs have a frozen core, and on our test molecules r²SCAN's 2p shifts of Al, Si, P and S were on average 6 to 7% larger than all-electron PySCF's, by up to 0.6 eV, and some metals' were off by as large a share or more. A small shift whose initial- and final-state parts nearly cancel can be off by a larger one. A member with unlike atoms of an element gives the sort that its note names. Unless the quantity names an element, that atom can be of another element from one member to the next, as the one that binds comes first. Outside metals each face has its own zero, its vacuum level, so a change of binding energy between faces includes that of their potentials, and spectra wouldn't show it as it stands. Members can differ in their site and coverage, and their own records have the known errors."], "members": [{"member": "SiMe3Cl", "note": "1s of C in C3H9Si, bonded to 3 H and Si, and to Ti of the surface; its sort is unchecked against measurements", "r²SCAN": 285.13, "RPBE": 285.05, "PBEsol": 284.99}, {"member": "SiMe2Cl2", "note": "1s of C in C2H6ClSi, bonded to 3 H and Si; its own record has a doubt; its sort is unchecked against measurements. With a hole in every cell the work function is under 2 eV, so the species probably draws too many electrons.", "r²SCAN": 284.37, "RPBE": 284.35, "PBEsol": 284.27}, {"member": "SiMeCl3", "note": "1s of C in CH3Cl2Si, bonded to 3 H and Si; its own record has a doubt; its sort is unchecked against measurements. With a hole in every cell the work function is under 2 eV, so the species probably draws too many electrons.", "r²SCAN": 284.61, "RPBE": 284.59, "PBEsol": 284.52}], "agreement": {"margin": 0.1, "all methods": {"on_each_member's_sign": {"agree": 3, "disagree": 0}, "on_each_pair's_order": {"agree": 3, "disagree": 0}}, "RPBE against r²SCAN": {"on_each_member's_sign": {"agree": 3, "disagree": 0}, "on_each_pair's_order": {"agree": 3, "disagree": 0}, "mean_difference": -0.04, "mean_absolute_difference_as_percent_of_the_mean_size": 0.0, "mean_absolute_difference_in_changes_between_members_as_percent_of_their_mean_size": 7.9}, "PBEsol against r²SCAN": {"on_each_member's_sign": {"agree": 3, "disagree": 0}, "on_each_pair's_order": {"agree": 3, "disagree": 0}, "mean_difference": -0.11, "mean_absolute_difference_as_percent_of_the_mean_size": 0.0, "mean_absolute_difference_in_changes_between_members_as_percent_of_their_mean_size": 6.6}}}, {"quantity": "shift from the substrate's own line, of a surface atom that the species has changed, in eV", "methods_and_checks": ["Plane-wave PAW DFT in VASP 6.6.1, as the difference of total energies with and without a core hole, corrected on a surface for the hole's periodic images. Each functional takes the same structure, which r²SCAN+rVV10 in our DFT code relaxed, mostly from a learned potential's proposal. Each element's binding energies are tied to one measured line, so the functionals' agreement on their size shows little, and it's their changes between members that test them. The runs have a frozen core, and on our test molecules r²SCAN's 2p shifts of Al, Si, P and S were on average 6 to 7% larger than all-electron PySCF's, by up to 0.6 eV, and some metals' were off by as large a share or more. A small shift whose initial- and final-state parts nearly cancel can be off by a larger one. A member with unlike atoms of an element gives the sort that its note names. Unless the quantity names an element, that atom can be of another element from one member to the next, as the one that binds comes first. Outside metals each face has its own zero, its vacuum level, so a change of binding energy between faces includes that of their potentials, and spectra wouldn't show it as it stands. Members can differ in their site and coverage, and their own records have the known errors."], "members": [{"member": "SiMe3Cl", "note": "2p3/2 of surface Ti bonded to 5 N, and to Cl of the species; its sort is unchecked against measurements", "r²SCAN": 0.42, "RPBE": 0.35, "PBEsol": 0.34}, {"member": "SiMe2Cl2", "note": "2p3/2 of surface Ti bonded to 5 N, and to Cl of the species; its sort is unchecked against measurements", "r²SCAN": 0.24, "RPBE": 0.2, "PBEsol": 0.19}, {"member": "SiMeCl3", "note": "2p3/2 of surface Ti bonded to 5 N, and to Cl of the species; its sort is unchecked against measurements", "r²SCAN": 0.24, "RPBE": 0.2, "PBEsol": 0.2}, {"member": "SiCl4", "note": "2p3/2 of surface Ti bonded to 5 N, and to Cl of the species; its sort is unchecked against measurements", "r²SCAN": 0.24, "RPBE": 0.2, "PBEsol": 0.2}], "agreement": {"margin": 0.1, "all methods": {"on_each_member's_sign": {"agree": 4, "disagree": 0}, "on_each_pair's_order": {"agree": 3, "disagree": 0, "too_close_to_tell": 3}}, "RPBE against r²SCAN": {"on_each_member's_sign": {"agree": 4, "disagree": 0}, "on_each_pair's_order": {"agree": 3, "disagree": 0, "too_close_to_tell": 3}, "mean_difference": -0.0475, "mean_absolute_difference_as_percent_of_the_mean_size": 16.7, "mean_absolute_difference_in_changes_between_members_as_percent_of_their_mean_size": null}, "PBEsol against r²SCAN": {"on_each_member's_sign": {"agree": 4, "disagree": 0}, "on_each_pair's_order": {"agree": 3, "disagree": 0, "too_close_to_tell": 3}, "mean_difference": -0.0525, "mean_absolute_difference_as_percent_of_the_mean_size": 18.4, "mean_absolute_difference_in_changes_between_members_as_percent_of_their_mean_size": null}}}]}